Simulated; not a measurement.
{"formula": "ZnIn2Te4", "space_group": "I-4", "property": "the band gap in LAK, TASK, mTASK or HLE17, semilocal stand-ins for a hybrid", "method": {"name": "a meta-GGA made for gaps, starting from the crystal as relaxed in r²SCAN+rVV10", "program": "VASP 6.6.1", "settings": {"functional": "mTASK"}, "run_in": "mTASK", "in_general": "Each meta-GGA is self-consistent on the ground state's structure and magnetic order, without spin–orbit coupling. Against measured gaps, our mean signed errors for s–p semiconductors and for insulators over 4.5 eV were: TASK +0.1 and −0.5 eV, mTASK +0.4 and +0.5, LAK −0.2 and −2.4, HLE17 −0.3 and −1.7, and r²SCAN −0.6 and −2.5. All were low for oxides with empty d shells, and TASK averaged −0.7 in oxides and fluorides. VASP gives the levels, and our own scripts find the band edges. Any check in GPAW calls Libxc through a wrapper of our own for LAK and HLE17, and makes some of its PAW files afresh."}, "values": {"band_gap_in_mTASK_in_eV": 2.21, "excess_of_the_least_direct_gap_over_the_band_gap_in_mTASK_in_eV": 0}, "structure": {"cell": {"a": 6.157, "c": 12.335}, "sites": [["Zn", "2a", 0, 0, 0], ["In", "2b", 0, 0, 0.5], ["In", "2c", 0, 0.5, 0.25], ["Te", "8g", 0.2134, 0.2648, 0.8676]], "relaxed_in": "r²SCAN+rVV10", "starting_structure": "a calculated one from the Materials Project"}, "notes_on_the_results": {"notes": ["Band gap in mTASK, by VASP, on the structure that r²SCAN+rVV10 gave: 2.21 eV, direct, at Γ.", "Band gap in r²SCAN+rVV10 itself, by our DFT code in the ground state: 1.37 eV, direct, at Γ."]}, "run_times": {"this_calculation": ["VASP, mTASK ground state and band-edge search (7 atoms, 36 k-points): 5.8 min on 16 vCPUs (Intel Xeon)."]}}